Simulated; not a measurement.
{"formula": "V2AtCl5", "space_group": "Pm", "property": "orbital make-up of the electronic states", "method": {"name": "r²SCAN+U+rVV10 (U = 1 eV on V), with Löwdin's projections of the states", "program": "our DFT code", "known_error": "In our tests on eleven compounds of Cr to Ni, VASP's U, which acts on other orbitals than our DFT code's, gave the d states 1 to 9 points more of the valence edge, in one made the lowest empty state another band's, and moved the d states' centre up by up to 0.4 eV and the anion's p down by up to 0.6 in the five where those were compared, while another choice of orbitals often changes a share by 10 to 60% of itself."}, "notes": ["Our DFT code projects the states on free atoms' orbitals, made orthogonal by Löwdin's method, and our own script averages over energy, so counts and shares are approximate.", "A shell's centre is the mean energy of the middle 80% of its filled states, over all its element's atoms, and its marks are the means around their 10% and 90% points. Its count includes its share of the bonds, so a formally empty shell has one too.", "Energies are from the valence-band top, and states are counted down to −17 eV. A shell may have gaps between its marks, so its centre is a mean and needn't be a level. Weight in a distant band can pull a mark far out, and the centre too.", "The U lowers the filled states of the shell that it acts on and raises the empty ones, so these figures depend on its size.", "The shares of the highest filled and the lowest empty state are means over any states that are degenerate with them. Those within 0.3 eV can differ, since a flatter band nearby can outweigh that state.", "The rest of the states lies in shells that aren't named, such as most elements' outer s, or in no orbital, as between the atoms. Most metals' empty p shells aren't projected on, so their neighbours' counts and shares take in part of that weight.", "These states are calculated without spin–orbit coupling, which would split At 6p, and could mix or swap the make-up of the band edges.", "The remaining notes are on the crystal's structure and ground state.", "The crystal's structure is within 0.1 Å of space group Amm2.", "Nearly all the compounds of At from which the hull is built are copies of like elements' compounds, so a missing competing phase is likelier than usual.", "Spin–orbit coupling, left out unless a result names it, is strong in At. In our r²SCAN tests it raised four astatides' formation energies by 0.2 eV per At atom, lowered KAtF₄'s by as much, and narrowed the astatides' gaps by up to 0.9 eV.", "The ground state's two gaps alone don't show whether spin–orbit coupling has inverted the bands.", "In our tests on five chlorides and bromides, the gap in r²SCAN with a U was up to 1.5 eV too narrow.", "With spin–orbit coupling a gap in r²SCAN+U+rVV10 is usually too narrow, unless the bands are inverted, so it needn't be nearer the real one than the gap without.", "r²SCAN+U+rVV10 can choose the wrong magnetic order, or give one to a crystal that really has none.", "With a U, an order of the d orbitals can distort a crystal far more than it really does."], "caution": "The crystal's structure or ground state is in some doubt; see the notes after the results.", "values": {"filled_shells": {"V 3d": {"electrons_per_atom": 3.5, "centre_eV": -2.11, "lower_mark_eV": -5.1, "upper_mark_eV": -0.3}, "At 6p": {"electrons_per_atom": 5.1, "centre_eV": -1.12, "lower_mark_eV": -3.4, "upper_mark_eV": -0.1}, "Cl 3p": {"electrons_per_atom": 5.4, "centre_eV": -3.01, "lower_mark_eV": -4.4, "upper_mark_eV": -1.3}}, "shares_within_0.3_eV_of_the_valence_band_top_percent": {"At 6p": 57, "V 3d": 23, "Cl 3p": 19, "the rest": 1}, "shares_within_0.3_eV_of_the_conduction_band_bottom_percent": {"V 3d": 86, "Cl 3p": 8, "At 6p": 5, "the rest": 1}, "shares_of_the_highest_filled_state_percent": {"At 6p": 67, "Cl 3p": 17, "V 3d": 15, "the rest": 1}, "shares_of_the_lowest_empty_state_percent": {"V 3d": 90, "Cl 3p": 7, "At 6p": 2, "the rest": 1}}, "structure": {"cell": {"a": 6.335, "b": 6.024, "c": 6.343, "beta": 116.37}, "sites": [["V", "2c", 0, 0.2538, 0], ["At", "1a", 0.3554, 0, 0.3503], ["Cl", "1a", 0.0187, 0, 0.7167], ["Cl", "1a", 0.7138, 0, 0.0083], ["Cl", "1b", 0.2832, 0.5, 0.9783], ["Cl", "1b", 0.7135, 0.5, 0.7172], ["Cl", "1b", 0.9784, 0.5, 0.2865]], "relaxed_in": "r²SCAN+U+rVV10 (U = 1 eV on V)", "starting_structure": "a guess, made by putting other elements into another crystal's structure, with its cell estimated from like compounds, by learned potentials and a fit to DFT's volumes"}, "ground_state": {"method": "r²SCAN+U+rVV10", "program": "our DFT code", "energy_above_hull_meV_per_atom": 109, "magnetic_order": "antiferromagnetic"}, "notes_on_the_results": {"notes": ["The remaining notes are on the crystal's structure and ground state.", "The crystal's relaxation began in space group Amm2 with 8 atoms in the primitive cell, and didn't keep that symmetry.", "The electrons with a U may settle in several states, and this is the lowest that a search found in this cell."]}, "run_times": {"this_property": ["Our DFT code, r²SCAN+U+rVV10 single point with density of states (16 atoms, 48 k-points, 405-point k-mesh for the density of states, spin-polarised): 74 s on 16 vCPUs (AMD EPYC)."]}}